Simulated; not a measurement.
{"material": "amorphous La₀.₇B₀.₃O₁.₂₉N₀.₁₄ on GaN", "family": "amorphous insulators on GaN and silicon carbide", "design": {"channel": "GaN", "host": "La", "guest": "B", "share": 0.3, "nitrogen": 0.1}, "what": "one cell of amorphous La₀.₇B₀.₃O₁.₂₉N₀.₁₄", "formula": "La28B12N6O51", "method": "Quenched from the melt with the learned potential PET-MAD, which also gave the vibrations, and relaxed with its cell in r²SCAN (our DFT code). The gap with vibrations is from one snapshot, so its difference from the gap at rest is noisy. A gap is at Γ. It passes over one filled level for every 20 anions, and up to as many empty ones that are spread over fewer than ten atoms. The optical permittivity is from r²SCAN in VASP.", "check_against_measurements": {"summary": "Barriers for holes were compared with 18 photoemission values from three groups, mostly of simple oxides on GaN. A change of insulator within one group's values was 0.63 eV off, against 1.03 eV for predicting no change, but among the metal oxides alone it was hardly better than predicting no change. Barriers for electrons failed the same check (1.6 eV off, no better than no change), and oxynitrides, the interface's own dipole and the other properties are unchecked.", "properties": {"barrier for holes": {"bar": "missed, with an error in a change of 0.63 eV, where 0.5 was allowed and predicting no change gives 1.03", "least_change_taken_as_resolved": "0.65 eV"}}, "failed": {"barrier for electrons": "an error in a change of 1.63 eV, against a bar of 0.50 and 1.60 for predicting no change"}}, "known_limit": "Against 12 measured cases on GaN and SiC, ten of this method's conduction edges were within about 0.8 eV, as often high as low. MgO's was about 3 eV too low, and that of an oxide of Al and Ti 1.5 eV too high. So a change in the barrier for electrons between insulators was no better than predicting none.", "caveats": ["By our own rule, a cell is partly crystallised if its cations' strongest Bragg peak is over half a perfect crystal's. Glassy ones have 0.15 to 0.4 of it, and some lie between.", "The hybrid's gaps of these glasses can miss those of real films by about 2 eV either way. Silica's is 9.9 eV against a measured 8.9 (Afanas'ev and Stesmans, 2000), and MgO's barriers on GaN are 2.3 eV for holes and 0.1 for electrons, against a measured 1.2 and 2.8 (Supardan and colleagues, 2019)."], "quench_ps": 14.1, "partly_crystallised": false, "density_g_cm3": 5.38, "optical_permittivity_zz": 3.849, "gap_ev": {"r2scan": 3.648, "hse06": 4.545, "dielectric_dependent_pbe0": 5.364, "dielectric_dependent_pbe0_with_vibrations": 5.07}, "cations": {"B": {"anions_around": 2.75, "median_bond_angstrom": 1.376}, "La": {"anions_around": 6.857, "median_bond_angstrom": 2.503}}, "largest_force_left_ev_angstrom": 0.051, "structure_from_learned_potential": {"lattice_angstrom": [[11.445, 0.0, 0.0], [0.0, 11.445, 0.0], [0.0, 0.0, 11.445]], "sites_fractional": [["O", 0.4195, 0.91, 0.3448], ["La", 0.7685, 0.614, 0.6801], ["N", 0.33, 0.9233, 0.1011], ["O", 0.4179, 0.0643, 0.7962], ["La", 0.8004, 0.0576, 0.0111], ["La", 0.0236, 0.8255, 0.1487], ["N", 0.1974, 0.8139, 0.9456], ["La", 0.1599, 0.6344, 0.8148], ["O", 0.7093, 0.0855, 0.2154], ["O", 0.8904, 0.4932, 0.406], ["B", 0.0582, 0.0699, 0.5218], ["O", 0.8141, 0.8754, 0.1157], ["La", 0.5445, 0.9349, 0.185], ["O", 0.2783, 0.2461, 0.6642], ["O", 0.0417, 0.1889, 0.5395], ["B", 0.2181, 0.3891, 0.9562], ["B", 0.9716, 0.5832, 0.9859], ["La", 0.5656, 0.9166, 0.8563], ["O", 0.6066, 0.4977, 0.2634], ["La", 0.0785, 0.2211, 0.7504], ["O", 0.3652, 0.3632, 0.4015], ["O", 0.633, 0.2656, 0.9559], ["La", 0.3259, 0.3666, 0.208], ["B", 0.5443, 0.2037, 0.007], ["N", 0.4558, 0.8199, 0.706], ["O", 0.5508, 0.8045, 0.03], ["O", 0.9838, 0.5878, 0.6723], ["O", 0.1059, 0.8241, 0.7122], ["O", 0.1594, 0.6689, 0.1657], ["La", 0.307, 0.1094, 0.9841], ["La", 0.376, 0.6684, 0.0351], ["O", 0.8681, 0.2452, 0.0478], ["B", 0.258, 0.873, 0.0243], ["N", 0.2755, 0.4862, 0.9652], ["N", 0.4088, 0.5718, 0.2137], ["O", 0.1096, 0.4326, 0.7214], ["O", 0.9656, 0.9931, 0.5109], ["O", 0.1657, 0.0543, 0.8256], ["O", 0.4, 0.6418, 0.8222], ["La", 0.0269, 0.5382, 0.2508], ["La", 0.8774, 0.2978, 0.4569], ["B", 0.5258, 0.5404, 0.1837], ["B", 0.4807, 0.7146, 0.7657], ["O", 0.2448, 0.1642, 0.1722], ["O", 0.9927, 0.4804, 0.0259], ["O", 0.0097, 0.019, 0.0514], ["La", 0.2219, 0.4388, 0.5242], ["O", 0.7311, 0.491, 0.8892], ["La", 0.2609, 0.0294, 0.3281], ["La", 0.8161, 0.939, 0.3455], ["O", 0.9277, 0.7623, 0.3313], ["O", 0.6502, 0.8124, 0.309], ["O", 0.3941, 0.4191, 0.6544], ["O", 0.1434, 0.885, 0.3012], ["O", 0.8467, 0.7864, 0.5987], ["O", 0.7704, 0.9033, 0.8599], ["O", 0.4451, 0.2601, 0.0457], ["La", 0.7959, 0.9969, 0.6497], ["B", 0.5049, 0.1383, 0.7614], ["O", 0.6418, 0.6345, 0.5111], ["O", 0.821, 0.5923, 0.1469], ["O", 0.5984, 0.6835, 0.794], ["B", 0.3051, 0.6825, 0.5571], ["O", 0.5476, 0.0811, 0.0125], ["O", 0.2784, 0.7945, 0.5218], ["La", 0.7411, 0.7122, 0.003], ["O", 0.8936, 0.1425, 0.2916], ["B", 0.9996, 0.4708, 0.6882], ["La", 0.7573, 0.6352, 0.3374], ["O", 0.4793, 0.2556, 0.7391], ["La", 0.5312, 0.464, 0.4892], ["O", 0.9071, 0.1124, 0.8023], ["O", 0.7715, 0.2004, 0.5859], ["O", 0.5617, 0.5454, 0.0633], ["La", 0.0123, 0.9163, 0.8621], ["O", 0.1238, 0.3642, 0.2563], ["La", 0.2841, 0.7179, 0.315], ["O", 0.6178, 0.102, 0.7567], ["La", 0.0326, 0.759, 0.5248], ["O", 0.1686, 0.2861, 0.9522], ["O", 0.2351, 0.6222, 0.631], ["O", 0.7451, 0.2865, 0.2786], ["O", 0.1715, 0.0288, 0.5208], ["La", 0.746, 0.407, 0.0871], ["La", 0.7485, 0.2868, 0.7613], ["La", 0.0387, 0.2128, 0.139], ["B", 0.7787, 0.1755, 0.2572], ["O", 0.9134, 0.3889, 0.6721], ["B", 0.3773, 0.3043, 0.6842], ["O", 0.6431, 0.4406, 0.6653], ["O", 0.6784, 0.9614, 0.4957], ["O", 0.1461, 0.5964, 0.4094], ["La", 0.2735, 0.9402, 0.6851], ["La", 0.5389, 0.8183, 0.4946], ["O", 0.3907, 0.623, 0.4947], ["La", 0.5314, 0.4714, 0.8446], ["N", 0.9605, 0.6894, 0.9398]]}, "structure_after_r2scan": {"lattice_angstrom": [[11.541, -0.094, -0.042], [-0.094, 11.141, 0.359], [-0.042, 0.359, 11.821]], "sites_fractional": [["O", 0.4237, 0.9274, 0.3382], ["La", 0.7679, 0.6256, 0.6579], ["N", 0.3269, 0.8841, 0.1107], ["O", 0.413, 0.0649, 0.8289], ["La", 0.8222, 0.0514, 0.9936], ["La", 0.0371, 0.8633, 0.1687], ["N", 0.209, 0.807, 0.9357], ["La", 0.1829, 0.6321, 0.8033], ["O", 0.7362, 0.0544, 0.2029], ["O", 0.8716, 0.4844, 0.3972], ["B", 0.0582, 0.119, 0.529], ["O", 0.8806, 0.8538, 0.0438], ["La", 0.547, 0.9407, 0.1756], ["O", 0.2677, 0.24, 0.6794], ["O", 0.0564, 0.2431, 0.544], ["B", 0.2356, 0.3807, 0.9541], ["B", 0.9942, 0.5534, 0.9776], ["La", 0.5704, 0.9086, 0.8534], ["O", 0.5894, 0.4789, 0.2868], ["La", 0.0666, 0.2281, 0.7632], ["O", 0.3512, 0.3574, 0.4177], ["O", 0.5925, 0.273, 0.9565], ["La", 0.3142, 0.3653, 0.2314], ["B", 0.5511, 0.1674, 0.0091], ["N", 0.4477, 0.8355, 0.6972], ["O", 0.5739, 0.792, 0.0294], ["O", 0.9809, 0.5933, 0.6395], ["O", 0.1115, 0.8232, 0.71], ["O", 0.1426, 0.6913, 0.175], ["La", 0.27, 0.0871, 0.0012], ["La", 0.4019, 0.6625, 0.0345], ["O", 0.8565, 0.2447, 0.0393], ["B", 0.2601, 0.8453, 0.0269], ["N", 0.3029, 0.4736, 0.9645], ["N", 0.4033, 0.5747, 0.2238], ["O", 0.1041, 0.4434, 0.7245], ["O", 0.9538, 0.0595, 0.5173], ["O", 0.1505, 0.0482, 0.821], ["O", 0.4022, 0.6492, 0.8192], ["La", 0.0165, 0.5495, 0.2543], ["La", 0.8667, 0.2843, 0.444], ["B", 0.5148, 0.5256, 0.2032], ["B", 0.4773, 0.7236, 0.7507], ["O", 0.2322, 0.1654, 0.186], ["O", 0.0156, 0.4637, 0.0487], ["O", 0.0506, 0.0488, 0.0451], ["La", 0.2015, 0.4311, 0.5254], ["O", 0.712, 0.4956, 0.9028], ["La", 0.2633, 0.0427, 0.3538], ["La", 0.8181, 0.9314, 0.3786], ["O", 0.9185, 0.7625, 0.3205], ["O", 0.6536, 0.8243, 0.3104], ["O", 0.3761, 0.4248, 0.6571], ["O", 0.1412, 0.8945, 0.3338], ["O", 0.8566, 0.8095, 0.5688], ["O", 0.7716, 0.8865, 0.8321], ["O", 0.4558, 0.1584, 0.0777], ["La", 0.7923, 0.009, 0.6532], ["B", 0.4938, 0.1411, 0.7775], ["O", 0.6448, 0.6398, 0.5001], ["O", 0.8107, 0.5738, 0.141], ["O", 0.5943, 0.6882, 0.7655], ["B", 0.3057, 0.6978, 0.5489], ["O", 0.6106, 0.0601, 0.9962], ["O", 0.2817, 0.8155, 0.5156], ["La", 0.7652, 0.6922, 0.9793], ["O", 0.9125, 0.1286, 0.2767], ["B", 0.9939, 0.4829, 0.6928], ["La", 0.7425, 0.6321, 0.3197], ["O", 0.4661, 0.2611, 0.7475], ["La", 0.5179, 0.4693, 0.5005], ["O", 0.8916, 0.1214, 0.8045], ["O", 0.7657, 0.2205, 0.5935], ["O", 0.5485, 0.5177, 0.0886], ["La", 0.016, 0.8873, 0.8636], ["O", 0.122, 0.372, 0.2713], ["La", 0.2854, 0.7273, 0.3074], ["O", 0.6034, 0.1059, 0.7546], ["La", 0.053, 0.7632, 0.5188], ["O", 0.171, 0.284, 0.9473], ["O", 0.2313, 0.6309, 0.6161], ["O", 0.7517, 0.2581, 0.2658], ["O", 0.1617, 0.0595, 0.53], ["La", 0.7202, 0.3881, 0.0924], ["La", 0.7394, 0.2923, 0.7669], ["La", 0.0363, 0.2398, 0.1314], ["B", 0.7977, 0.1509, 0.2416], ["O", 0.9022, 0.4064, 0.7132], ["B", 0.3635, 0.3059, 0.6936], ["O", 0.6344, 0.4498, 0.6697], ["O", 0.6734, 0.9736, 0.5027], ["O", 0.1418, 0.6018, 0.4075], ["La", 0.271, 0.9615, 0.6904], ["La", 0.533, 0.8297, 0.4905], ["O", 0.3931, 0.6416, 0.4928], ["La", 0.5225, 0.4698, 0.8384], ["N", 0.9776, 0.6466, 0.905]]}, "run_times": ["r²SCAN and HSE06 on the channel's crystal in our DFT code (4 atoms): 11 s on 16 vCPUs (Intel Xeon).", "melt, quench and vibrations of the glass with PET-MAD, 6 runs (97 atoms): 753 to 2,177 s each on 4 vCPUs (AMD EPYC, Intel Xeon).", "r²SCAN relaxation of the glass in our DFT code, 6 runs (97 atoms): 154 to 591 s each on 16 vCPUs (AMD EPYC, Intel Xeon).", "levels of the glass in our DFT code, once with HSE06 and twice with dielectric-dependent PBE0, 6 runs (97 atoms): 219 to 763 s each on 16 vCPUs (AMD EPYC, Intel Xeon).", "melt and quench of the insulator on the channel with PET-MAD, 10 runs (281 atoms): 943 to 2,924 s each on 16 vCPUs (AMD EPYC).", "r²SCAN relaxation of the stack in our DFT code, 10 runs (371 atoms): 449 to 1,200 s each on 16 vCPUs (AMD EPYC, Intel Xeon)."]}